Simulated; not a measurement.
{"formula": "TiV5Pd2", "space_group": "P-4m2", "property": "magnetic moments under pressure", "method": {"name": "r²SCAN, from cells of slightly less and more volume with the shape and atoms relaxed, at 0 K", "program": "dft", "known_error": "In our tests of r²SCAN on three strongly magnetic metals, the net moment's fall with pressure was within 12% of the measured one in two of them, but three times too small in YFe₂, and in 29 crystals whose d ln m/d ln V was 1 or more, another meta-GGA found no magnetic order in half, and typically differed by a factor of two in the rest."}, "notes": ["The remaining notes are on the crystal's structure and ground state.", "r²SCAN can give a metal moments that are too large, or that the real one lacks, and can choose the wrong order."], "caution": "Some of these results are doubtful; see the notes after them.", "structure": {"cell": {"a": 4.833, "c": 4.85}, "sites": [["Ti", "1a", 0, 0, 0], ["V", "1d", 0, 0, 0.5], ["V", "4k", 0.2496, 0.5, 0.2557], ["Pd", "2g", 0, 0.5, 0.7528]], "relaxed_in": "r²SCAN", "starting_structure": "a calculated one from the Open Quantum Materials Database"}, "values": {"log_moment_slope_with_log_volume": 5.86, "hydrostatic_bulk_modulus_GPa": 165}, "ground_state": {"method": "r²SCAN", "program": "dft", "energy_above_hull_meV_per_atom": 59, "magnetic_order": "antiferromagnetic"}, "notes_on_the_results": {"notes": ["With 2% less and more volume (steps of 0.02 in ln V), and the shape and atoms relaxed, in the same magnetic order, the pressure changes by +3.48 and −3.13 GPa, which is a bulk modulus of 165 GPa. Each 1% of volume changes a by 0.33% and c by 0.34%.", "The integral of the spin density's size, which is 0.60 μB per atom, changes by −11.96% when squeezed and by +11.49% when stretched, so d ln m/d ln V is 5.86.", "Its elastic constants didn't settle whether the structure is mechanically stable, and these results are for it with its symmetry kept."]}, "run_times": {"this_property": ["r²SCAN relaxation in a fixed cell, 6 runs (8 atoms, 700 k-points, spin-polarised): from 51 s (3 steps) to 2.6 min (2 steps) on 16 vCPUs, summing to 10 min."]}}